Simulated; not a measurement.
{"formula": "BaZnGaF7", "space_group": "P2_1/c", "property": "point defect", "of": {"defect": "Ga on Zn's site"}, "method": {"name": "HSE06 supercell at one k-point, with the atoms held where r²SCAN left them after a search in PBEsol, and corrected for its size", "program": "VASP 6.6.1, with our DFT code for the band gap and the permittivities, and pydefect 0.10.1 for the correction"}, "notes": ["Charges from +1 to −1 were calculated, in a supercell of 80 atoms whose images lie 10.1 Å apart. There, at one mean-value k-point, away from Γ, VASP relaxed eleven defect structures with PBEsol, and then, with r²SCAN, the best at each charge that the defect held. A relaxation stops, often at its first step in the second functional, once it is predicted to gain under 4 meV more in the first or 8 meV in the second, and that gain is counted. One that runs out of steps may have up to 50 meV left. The size correction (after Kumagai and Oba) uses a static permittivity of 8.1 to 10.3 by axis.", "Only the nearest neighbours are listed, so longer bonds may be left out.", "The remaining notes are on the crystal's structure and ground state.", "The gap of a halide in r²SCAN is typically 25 to 35% too narrow, by our tests."], "caution": "Some of these results are doubtful; see the notes after them.", "structure": {"cell": {"a": 5.381, "b": 10.792, "c": 9.053, "beta": 94.91}, "sites": [["Ba", "4e", 0.2221, 0.1682, 0.0406], ["Zn", "4e", 0.1825, 0.5631, 0.1145], ["Ga", "4e", 0.31, 0.6204, 0.7388], ["F", "4e", 0.0152, 0.5209, 0.7254], ["F", "4e", 0.1106, 0.7329, 0.2096], ["F", "4e", 0.1509, 0.095, 0.5018], ["F", "4e", 0.2886, 0.5919, 0.5304], ["F", "4e", 0.3327, 0.6511, 0.9431], ["F", "4e", 0.4007, 0.2112, 0.7798], ["F", "4e", 0.4997, 0.5294, 0.2376]], "relaxed_in": "r²SCAN", "starting_structure": "a measured one from the Crystallography Open Database"}, "values": {"host_band_gap_eV": 7.4, "stable_charges": null, "transition_levels": [{"charges": "+1/-1", "above_valence_band_eV": null, "below_conduction_band_eV": null}]}, "ground_state": {"method": "r²SCAN", "program": "our DFT code", "energy_above_hull_meV_per_atom": 0, "magnetic_order": "none"}, "notes_on_the_results": {"notes": ["VASP then ran HSE06 on three of the defect's structures and on the perfect cell, with the atoms held. Those are the states that were stable in r²SCAN or might become so, and the hybrid hasn't tested any other charge. The valence-band top is the perfect cell's highest level, moved by r²SCAN's step from its k-point to the true top, and the gap of 7.4 eV is HSE06's by our DFT code.", "The study in r²SCAN has these doubts. At a charge of −1, but for the move of the conduction-band bottom to HSE06's, electrons are bound hardly more deeply than in the perfect crystal, if at all, and may lie on the host. So that charge isn't counted. Whether a charge more negative than +1 is stable isn't known, since that turns on an energy that this method can't give. The hybrid ran only on its structures, so a level beside a charge of −1 isn't settled here either.", "As the Fermi level rises through the gap, the defect's charge seems to go from +1 to −1. (+1/−1) isn't settled, and came out 6.18 eV above the valence-band top and 1.22 eV below the conduction-band bottom. It takes more than one electron at once (negative U), and there the charge 0 lies 0.41 eV higher.", "Counting from the valence-band top, the study from r²SCAN's energies, in the same gap, has (+1/−1) at 6.19 eV. Not all of that study's levels are settled.", "At a charge of +1, it has 6 F at 1.87 to 1.93 Å, where Zn had 6 F at 1.99 to 2.08 Å. At a charge of −1, it has 6 F at 2.22 to 2.55 Å, where Zn had 6 F at 1.99 to 2.08 Å.", "HSE06 often makes so wide a gap too narrow, by a few tenths of an eV or, in the widest, by over 2 eV, so levels may lie further from one edge or both than is given, and one just inside the true gap may be missed."], "on_the_method": {"known_error": "This sort of defect wasn't checked systematically, but donors' levels deeper than 0.1 eV were 0.3 eV from measured ones on average, and anion vacancies' 0.5 eV."}}, "run_times": {"this_property": ["Our DFT code, r²SCAN single point (40 atoms, 24 k-points): 7 s on 16 vCPUs (AMD EPYC 9R45).", "Our DFT code, HSE06 single point with band energies (40 atoms, 12 k-points, bands at 1 k-point): 6.2 min on 16 vCPUs (Intel Xeon).", "Our DFT code, r²SCAN single point with band energies (40 atoms, 40 k-points, bands at 4 k-points): 14 s on 16 vCPUs (AMD EPYC).", "Our DFT code, r²SCAN DFPT Γ-point phonons, permittivity and Born charges with their ground state (40 atoms, 24 k-points, further k-points of its own for the field's response): 2.0 min on 16 vCPUs (AMD EPYC).", "pydefect, finite-size charge corrections, 12 runs: 2 to 3 s each on 4 vCPUs, summing to 31 s.", "Its runs, timed or not, include those on the perfect crystal, and the semilocal search for the defect's structures."]}}